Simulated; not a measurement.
{"formula": "Ag5BiSe4", "space_group": "Immm", "property": "elastic stiffness", "method": {"name": "r²SCAN, from the stresses under strains of about 1% with the atoms relaxed, at 0 K", "program": "dft", "known_error": "In our tests of r²SCAN on semiconductors and insulators without moments, the bulk modulus was typically 6% from the measured one (167 crystals), and the shear modulus 4%, mostly too high (57). The strained cells have tetrahedra with Blöchl's correction."}, "notes": ["The constants are the independent ones, in Voigt's notation, with x along a and y in the plane of a and b.", "The first three moduli are a polycrystal's, as Hill's means of Reuss's and Voigt's bounds, and they give the sound speeds and the Debye temperature. The hydrostatic bulk modulus is a single crystal's, in the limit of zero pressure. The minimum conductivity is Cahill's estimate of what vibrations alone would carry in the same solid fully disordered, at high temperature, and isn't the crystal's.", "An elastically stable crystal can still have unstable vibrations.", "The values leave out spin–orbit coupling.", "The remaining notes are on the crystal's structure and ground state.", "The ground state's two gaps alone don't show whether spin–orbit coupling has inverted the bands.", "r²SCAN puts Cu's and Ag's filled d levels too high, so such a compound's gap is typically 0.6 to 1.1 eV too narrow, and can close.", "With spin–orbit coupling a gap in r²SCAN is usually too narrow, unless the bands are inverted, so it needn't be nearer the real one than the gap without."], "structure": {"cell": {"a": 4.201, "b": 7.877, "c": 14.607}, "sites": [["Ag", "2a", 0, 0, 0], ["Ag", "8l", 0, 0.2334, 0.3161], ["Bi", "2d", 0.5, 0, 0.5], ["Se", "4h", 0, 0.2701, 0.5], ["Se", "4j", 0.5, 0, 0.2974]], "relaxed_in": "r²SCAN", "starting_structure": "a calculated one from the Alexandria database"}, "values": {"bulk_modulus_GPa": 58.5, "shear_modulus_GPa": 12.7, "young_modulus_GPa": 35.4, "poisson_ratio": 0.4, "elastically_stable": true, "elastic_constants_GPa": {"C11": 78.1, "C12": 50.9, "C13": 39.1, "C22": 88.4, "C23": 42.4, "C33": 96.3, "C44": 8.2, "C55": 6.4, "C66": 13.2}, "density_g_per_cm3": 7.31, "hydrostatic_bulk_modulus_GPa": 58.3, "bulk_modulus_bounds_GPa": [58.3, 58.6], "shear_modulus_bounds_GPa": [11.1, 14.3], "universal_anisotropy_index": 1.5, "bulk_over_shear_modulus": 4.62, "young_moduli_along_x_y_z_GPa": [46.0, 51.5, 71.5], "linear_compressibilities_along_x_y_z_per_TPa": [7.04, 4.62, 5.49], "longitudinal_sound_speed_km_per_s": 3.21, "transverse_sound_speed_km_per_s": 1.32, "mean_sound_speed_km_per_s": 1.49, "debye_temperature_K": 153, "minimum_lattice_thermal_conductivity_W_per_m_K": 0.39}, "ground_state": {"method": "r²SCAN", "program": "dft", "energy_above_hull_meV_per_atom": 65, "magnetic_order": "none"}, "run_times": {"this_property": ["r²SCAN relaxation in a fixed cell for the elastic constants, 7 runs (10 atoms, 2,048 k-points): from 31 s (2 steps) to 2.0 min (4 steps) on 16 vCPUs (Intel Xeon), summing to 9.5 min.", "r²SCAN single point for the elastic constants (10 atoms, 2,048 k-points): 40 s on 16 vCPUs (Intel Xeon).", "Together these used 2.7 vCPU-hours."]}}